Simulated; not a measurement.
{"material": "amorphous SiO₂/largely crystalline HfO₂ with an oxide layer of 75% Ho and 25% U", "family": "dipole layers between amorphous silica and largely crystalline hafnia", "design": {"dopant": "U", "codopant": "Ho", "share": 75}, "added_cations_1e14_per_cm2": {"Ho": 5.44, "U": 1.81}, "method": "Learned potentials made this structure. NEP89 quenched the two films, and PET-MAD relaxed them, and then, with every mass set to 25 u, melted the middle of the stack at 5000 K, held it at 3200 K for 4.5 ps, cooled it to 1400 K in 9 ps and then to 100 K, and relaxed it. r²SCAN in our DFT code at 500 eV (PAW, Γ point, dipole correction) then relaxed it for up to 12 steps, towards 0.12 eV/Å. Atoms tagged 0 stayed where the potentials put them, and those tagged 2 moved as one body. The undoped stacks' and crystalline oxides' values were calculated beforehand in our DFT code, with the same PAW files. A threshold shift is the vacuum step of a blank, which is the same stack with a layer of HfO₂, less this stack's. The learned potential is poor for open 4f shells, so it melted Y in place of Ho, and only the DFT relaxation tells the two apart. There Ho is trivalent, with its 4f electrons held in the core, so their levels are left out of the gap.", "check_against_measurements": "This method missed its check: for six elements, differences between mean shifts were 0.32 V off, where 0.25 was allowed and predicting no change gives 0.44. That supports a large change's direction, and not its size. The other quantities are unchecked. No measured shift was compared for Ho. No measured shift was compared for U.", "limits": "There is no silicon channel, gate metal or fixed charge, and the layer was put at the interface by hand. The potentials have no explicit long-range electrostatics. PET-MAD's energies favour large dipoles more than r²SCAN's do, so it probably exaggerates differences between layers. The slab's free faces can set its gap. The melt's height is fixed by an assumed volume for each oxide, which the added thickness mostly repeats.", "note": "This is one small glass. Its step scatters from glass to glass by 0.6 to 1.2 V, depending on the layer, so only the mean of many is a prediction. A state's shares are as our DFT code divides it among the atoms, and another division would give other shares.", "caution": "Some of these results are doubtful; see the notes after them.", "zero_of_the_shifts": "The blank only adds HfO₂ to HfO₂, which should shift nothing, yet its vacuum step lies 0.26 ± 0.05 V from that of the stack with no layer, for an unknown cause. So the zero of these shifts is unsure by about that much, and those from the blank were mostly more negative than the measured ones. This layer's mean shift is negative from the blank and positive from the stack with no layer, so the calculation doesn't show which way it moves a threshold.", "threshold_shift_of_all_cells_V": {"mean": -0.225, "standard_error": 0.073, "cells": 126, "mean_from_the_stack_with_no_layer": 0.042}, "r2SCAN": {"vacuum_step_hafnia_less_silica_eV": -1.22, "slab_gap_eV": 1.703, "highest_filled_state_shares": {"Si": 0.0, "O": 0.93, "Hf": 0.03, "Ho": 0.03, "U": 0.01}, "lowest_empty_state_shares": {"Si": 0.0, "O": 0.12, "Hf": 0.01, "Ho": 0.0, "U": 0.87}, "threshold_shift_V": -0.306, "largest_force_left_eV_per_angstrom": 0.102, "dopants": {"Ho": {"effective_coordination_number": 5.43, "oxygen_bond_angstrom": 2.257, "share_of_its_oxygens_on_Si": 0.3, "share_of_its_oxygens_on_Hf": 0.78}, "U": {"effective_coordination_number": 4.29, "oxygen_bond_angstrom": 2.03, "share_of_its_oxygens_on_Si": 0.09, "share_of_its_oxygens_on_Hf": 0.73}}, "Si_O_Si_bridges": 41, "oxygens_on_one_Si": 14, "O_O_bonds": 0}, "structure_from_the_learned_potentials": {"cell_angstrom": [10.5, 10.5, 30.0], "elements": "Si Si O O Si O Si O Si Si O O O O O O Si O O Si O O Si O O O O O Si O O O O Si O O Si Si O O Si O Si Si O O Si Si O O O O O O Si O O O O O O O Si O O Si O Si Si O O Si O O O Hf Hf O Hf Hf O Hf Hf O O O O O O Hf O O O O O O O O O Hf Hf O O O Hf Hf O O O Hf O O O O Hf O Hf O O Hf Hf O Hf Hf Hf Hf O O O O O Hf O Hf O O O O O Hf O O O Hf O O O O Ho Ho O O Ho U O Ho O O O O U O O O Ho Ho O", "tags": "10101111000111100010000110110000000110011110001110101001110001100001000111221222111212212211122122212112111212222121112212112121112222112121112211111111111111111111111", "positions_angstrom": [[9.733, 5.152, 13.03], [3.743, 7.962, 6.404], [2.16, 0.238, 19.251], [6.683, 7.696, 8.298], [9.104, 8.026, 12.209], [1.293, 7.787, 9.769], [6.136, 8.349, 11.539], [2.689, 5.606, 9.435], [7.82, 4.75, 7.457], [2.595, 2.684, 7.733], [5.491, 1.182, 6.57], [4.463, 9.398, 15.071], [9.729, 8.703, 13.524], [3.12, 0.531, 13.224], [5.79, 9.637, 10.62], [7.615, 5.301, 8.975], [2.109, 6.927, 8.713], [10.08, 1.79, 8.569], [5.203, 8.052, 12.874], [6.416, 6.373, 9.183], [4.412, 10.348, 8.532], [3.906, 3.559, 8.052], [4.159, 0.345, 6.996], [8.128, 0.703, 12.971], [7.565, 8.548, 12.222], [9.396, 4.462, 7.293], [9.522, 1.81, 15.671], [4.381, 1.263, 10.939], [6.806, 7.455, 6.687], [1.114, 6.364, 7.581], [6.284, 1.548, 9.066], [2.072, 2.208, 9.169], [2.573, 7.153, 5.551], [4.028, 4.717, 9.173], [5.128, 5.672, 8.52], [0.337, 1.741, 11.114], [0.037, 8.78, 9.548], [6.64, 1.864, 7.501], [7.368, 5.939, 6.431], [0.764, 0.264, 14.637], [0.853, 2.888, 12.143], [9.14, 6.422, 12.176], [1.768, 6.151, 14.659], [9.496, 8.738, 6.759], [3.752, 9.564, 6.104], [1.523, 3.654, 7.06], [3.662, 1.751, 12.325], [0.732, 1.35, 9.6], [4.535, 4.342, 10.662], [0.493, 5.216, 5.364], [6.12, 6.924, 10.707], [6.892, 3.44, 7.224], [0.065, 4.275, 11.89], [9.544, 8.254, 8.32], [1.056, 6.641, 5.989], [9.676, 8.708, 10.875], [9.279, 9.58, 16.143], [0.766, 10.234, 9.427], [3.296, 7.754, 7.968], [2.926, 1.389, 6.842], [8.011, 1.134, 7.103], [0.555, 2.624, 13.697], [0.532, 1.799, 15.076], [10.473, 7.84, 5.806], [5.292, 7.533, 6.071], [9.605, 1.288, 7.075], [10.063, 10.273, 6.694], [5.243, 0.469, 9.809], [0.107, 3.94, 6.356], [7.954, 8.522, 6.217], [10.096, 2.412, 5.967], [5.481, 8.25, 14.524], [3.51, 5.639, 19.992], [5.802, 9.121, 20.902], [1.983, 3.973, 22.819], [8.702, 0.472, 24.201], [7.342, 5.444, 19.236], [4.701, 7.478, 22.626], [3.456, 0.474, 24.211], [6.117, 2.224, 23.101], [9.814, 9.214, 18.952], [2.528, 8.88, 18.283], [2.426, 9.57, 14.569], [9.953, 3.976, 22.615], [7.183, 0.977, 15.603], [9.952, 0.475, 22.619], [4.752, 2.227, 24.577], [6.954, 8.705, 15.027], [4.702, 0.478, 22.623], [0.869, 5.724, 23.101], [3.174, 8.506, 20.487], [2.921, 5.058, 14.16], [2.162, 9.48, 16.512], [9.951, 7.475, 22.616], [1.982, 7.476, 22.821], [5.638, 4.145, 15.524], [10.0, 2.227, 24.575], [7.56, 9.225, 24.625], [7.559, 5.72, 24.63], [7.101, 2.268, 19.492], [6.117, 9.224, 23.103], [1.163, 3.952, 18.748], [1.547, 6.056, 16.264], [2.309, 2.224, 24.636], [10.411, 7.594, 20.302], [8.858, 0.774, 17.497], [4.439, 9.4, 18.527], [2.31, 9.225, 24.636], [8.529, 3.949, 19.951], [3.454, 7.474, 24.213], [7.231, 0.474, 22.809], [4.702, 3.982, 22.625], [1.982, 0.474, 22.823], [7.901, 2.522, 17.639], [0.869, 2.224, 23.105], [5.819, 2.342, 21.069], [5.3, 5.711, 16.845], [6.058, 5.768, 20.913], [10.001, 9.22, 24.575], [8.706, 7.471, 24.202], [10.45, 3.937, 20.401], [7.558, 2.222, 24.624], [2.145, 2.041, 18.149], [0.02, 0.374, 20.111], [0.868, 9.223, 23.104], [2.228, 5.643, 18.069], [7.232, 3.974, 22.811], [0.713, 9.246, 21.068], [3.662, 4.483, 17.212], [1.237, 7.308, 18.83], [7.228, 7.472, 22.817], [3.454, 3.974, 24.212], [10.0, 5.722, 24.572], [8.705, 3.972, 24.2], [0.585, 5.73, 20.959], [7.408, 5.427, 17.152], [4.751, 5.725, 24.587], [3.339, 2.56, 19.795], [2.308, 5.725, 24.632], [4.518, 3.969, 20.492], [8.635, 1.014, 19.74], [5.87, 4.026, 18.976], [4.753, 9.227, 24.582], [6.114, 5.722, 23.108], [3.692, 7.066, 17.831], [6.17, 7.046, 18.542], [4.592, 2.738, 13.274], [1.547, 2.535, 16.099], [7.718, 3.442, 15.613], [3.678, 3.129, 15.428], [5.694, 1.156, 18.809], [0.663, 2.178, 20.951], [8.306, 8.098, 17.604], [8.551, 10.266, 14.446], [0.34, 5.761, 14.033], [5.465, 0.062, 16.917], [2.476, 2.87, 11.968], [3.724, 1.543, 16.949], [2.181, 7.656, 14.16], [5.177, 6.806, 15.205], [4.774, 7.525, 20.164], [7.37, 9.89, 17.84], [0.198, 1.304, 18.218], [8.796, 6.804, 19.436], [4.53, 4.83, 12.681], [4.321, 0.426, 20.302], [8.584, 4.394, 13.859]]}, "structure_after_r2SCAN": {"cell_angstrom": [10.5, 10.5, 30.0], "elements": "Si Si O O Si O Si O Si Si O O O O O O Si O O Si O O Si O O O O O Si O O O O Si O O Si Si O O Si O Si Si O O Si Si O O O O O O Si O O O O O O O Si O O Si O Si Si O O Si O O O Hf Hf O Hf Hf O Hf Hf O O O O O O Hf O O O O O O O O O Hf Hf O O O Hf Hf O O O Hf O O O O Hf O Hf O O Hf Hf O Hf Hf Hf Hf O O O O O Hf O Hf O O O O O Hf O O O Hf O O O O Ho Ho O O Ho U O Ho O O O O U O O O Ho Ho O", "tags": "10101111000111100010000110110000000110011110001110101001110001100001000111221222111212212211122122212112111212222121112212112121112222112121112211111111111111111111111", "positions_angstrom": [[9.849, 5.138, 12.666], [3.743, 7.962, 6.404], [2.405, 0.202, 18.884], [6.683, 7.696, 8.298], [9.208, 8.002, 12.049], [1.287, 7.768, 9.784], [6.236, 8.405, 11.443], [2.686, 5.598, 9.414], [7.82, 4.75, 7.457], [2.595, 2.684, 7.733], [5.491, 1.182, 6.57], [4.45, 9.329, 15.001], [9.826, 8.59, 13.403], [3.289, 0.78, 13.336], [6.02, 9.654, 10.462], [7.615, 5.301, 8.975], [2.109, 6.927, 8.713], [10.08, 1.79, 8.569], [5.227, 8.367, 12.717], [6.416, 6.373, 9.183], [4.412, 10.348, 8.532], [3.906, 3.559, 8.052], [4.159, 0.345, 6.996], [8.351, 0.64, 12.564], [7.65, 8.465, 12.198], [9.396, 4.462, 7.293], [9.624, 1.782, 15.358], [4.392, 1.125, 10.892], [6.806, 7.455, 6.687], [1.114, 6.364, 7.581], [6.284, 1.548, 9.066], [2.072, 2.208, 9.169], [2.573, 7.153, 5.551], [4.028, 4.717, 9.173], [5.128, 5.672, 8.52], [0.377, 1.604, 11.067], [0.079, 8.8, 9.492], [6.64, 1.864, 7.501], [7.368, 5.939, 6.431], [0.785, 0.295, 14.179], [0.914, 2.878, 11.92], [9.271, 6.422, 11.816], [1.919, 6.152, 14.269], [9.496, 8.738, 6.759], [3.752, 9.564, 6.104], [1.523, 3.654, 7.06], [3.757, 1.835, 12.191], [0.76, 1.298, 9.539], [4.588, 4.397, 10.656], [0.493, 5.216, 5.364], [6.148, 6.924, 10.716], [6.892, 3.44, 7.224], [0.106, 4.216, 11.519], [9.544, 8.254, 8.32], [1.056, 6.641, 5.989], [9.703, 8.894, 10.809], [9.385, 9.627, 15.821], [0.867, 10.205, 9.264], [3.296, 7.754, 7.968], [2.926, 1.389, 6.842], [8.011, 1.134, 7.103], [0.6, 2.793, 13.489], [0.628, 1.805, 14.741], [10.473, 7.84, 5.806], [5.292, 7.533, 6.071], [9.605, 1.288, 7.075], [10.063, 10.273, 6.694], [5.299, 0.439, 9.758], [0.107, 3.94, 6.356], [7.954, 8.522, 6.217], [10.096, 2.412, 5.967], [5.52, 8.304, 14.351], [3.761, 5.653, 19.56], [6.053, 9.069, 20.437], [2.239, 3.942, 22.364], [8.959, 0.44, 23.746], [7.568, 5.399, 18.728], [4.958, 7.446, 22.17], [3.712, 0.443, 23.755], [6.373, 2.192, 22.645], [9.946, 9.253, 18.578], [2.735, 8.88, 17.877], [2.469, 9.605, 14.331], [10.21, 3.945, 22.16], [7.2, 1.064, 15.031], [10.209, 0.444, 22.164], [5.008, 2.196, 24.122], [6.948, 8.771, 14.986], [4.958, 0.446, 22.168], [1.126, 5.693, 22.646], [3.424, 8.473, 20.056], [3.106, 5.086, 13.832], [2.058, 9.571, 16.22], [10.207, 7.444, 22.161], [2.238, 7.445, 22.366], [5.737, 4.162, 14.989], [10.256, 2.195, 24.12], [7.816, 9.194, 24.17], [7.816, 5.688, 24.175], [7.287, 2.231, 19.064], [6.373, 9.193, 22.648], [1.382, 3.942, 18.339], [1.674, 6.014, 15.874], [2.566, 2.193, 24.181], [10.583, 7.565, 19.838], [9.137, 0.747, 17.199], [4.657, 9.37, 18.108], [2.567, 9.193, 24.18], [8.739, 3.931, 19.478], [3.711, 7.443, 23.757], [7.488, 0.442, 22.354], [4.958, 3.95, 22.17], [2.238, 0.443, 22.367], [8.037, 2.429, 17.213], [1.126, 2.192, 22.649], [6.024, 2.327, 20.639], [5.45, 5.642, 16.397], [6.315, 5.772, 20.435], [10.258, 9.189, 24.12], [8.962, 7.439, 23.747], [10.65, 3.908, 19.968], [7.815, 2.19, 24.169], [2.361, 2.014, 17.786], [0.227, 0.356, 19.794], [1.125, 9.192, 22.649], [2.406, 5.626, 17.644], [7.488, 3.943, 22.355], [0.956, 9.18, 20.616], [3.828, 4.435, 16.79], [1.461, 7.318, 18.422], [7.485, 7.441, 22.362], [3.711, 3.942, 23.756], [10.257, 5.69, 24.117], [8.961, 3.94, 23.745], [0.783, 5.708, 20.499], [7.516, 5.259, 16.672], [5.008, 5.694, 24.132], [3.548, 2.535, 19.42], [2.565, 5.693, 24.176], [4.735, 3.936, 20.062], [8.859, 1.056, 19.421], [6.059, 3.993, 18.543], [5.01, 9.195, 24.126], [6.371, 5.69, 22.653], [3.89, 7.044, 17.382], [6.401, 7.033, 18.042], [4.77, 2.834, 12.989], [1.696, 2.443, 15.77], [7.805, 3.386, 15.207], [3.77, 3.034, 15.019], [5.833, 1.148, 18.425], [0.919, 2.174, 20.529], [8.362, 8.186, 17.207], [8.643, 10.277, 14.104], [0.515, 5.75, 13.6], [5.69, 0.115, 16.524], [2.521, 2.822, 11.78], [3.926, 1.522, 16.577], [2.3, 7.692, 13.851], [5.327, 6.73, 14.708], [5.012, 7.492, 19.712], [7.551, 10.011, 17.54], [0.424, 1.317, 17.92], [9.016, 6.773, 18.868], [4.922, 4.951, 12.668], [4.519, 0.397, 19.889], [8.676, 4.435, 13.514]]}, "notes_on_the_results": {"known_limit": "Where our DFT code holds a lanthanide's 4f shell in the core, it uses pslibrary's PAW files with an added f projector. That projector was set by agreement with VASP, so a repeat in VASP isn't wholly independent. "}, "run_times": ["melt and quench of 2 cells with the learned potential PET-MAD, 64 runs (167 atoms): 2,405 to 5,706 s each on 4 vCPUs (AMD EPYC, Intel Xeon).", "r²SCAN relaxation in our DFT code, 128 runs (167 atoms): 357 to 2,439 s each on 16 vCPUs (AMD EPYC, Intel Xeon).", "HSE06 single point in our DFT code, 4 runs (167 atoms): 671 to 1,507 s each on 16 vCPUs (AMD EPYC, Intel Xeon)."]}